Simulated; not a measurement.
{"formula": "CaNb(BO3)2", "space_group": "R-3", "property": "a calculation that gave no result", "of": {"calculation": "magnetocrystalline anisotropy", "settings": {"functional": "r2SCAN", "self-consistent": false}}, "method": {"name": "magnetocrystalline anisotropy, for the crystal as relaxed in r²SCAN", "program": "dft"}, "notes": ["The remaining notes are on the crystal's structure and ground state.", "r²SCAN can choose the wrong magnetic order, or give one to a crystal that really has none."], "caution": "The crystal's structure or ground state is in some doubt; see the notes after the results.", "structure": {"cell": {"a": 4.891, "c": 16.04}, "sites": [["Ca", "3a", 0, 0, 0], ["Nb", "3b", 0, 0, 0.5], ["B", "6c", 0, 0, 0.2421], ["O", "18f", 0.0348, 0.2971, 0.2431]], "relaxed_in": "r²SCAN", "starting_structure": "a calculated one from the Open Quantum Materials Database"}, "ground_state": {"method": "r²SCAN", "program": "dft", "energy_above_hull_meV_per_atom": 64, "magnetic_order": "ferromagnetic", "kind_of_order_is_decided_in_this_method": false}, "notes_on_the_results": {"notes": ["The anisotropy is not settled, since second variation couldn't be solved, and self-consistent runs alone aren't made for an order of so low a symmetry. The finest k-mesh has 180 points, with a smearing of 0.05 eV.", "The remaining notes are on the crystal's structure and ground state.", "The magnetic order is undecided, since the lowest states are too close to rank with confidence.", "A distortion to a lower symmetry strains the crystal by up to 1.9% and shifts atoms by up to 0.03 Å, which is averaged out in the structure that is given.", "Without a U, the gap in r²SCAN of a compound with moments on an open d shell can be several times too narrow."]}, "run_times": {"this_calculation": ["r²SCAN single point with force-theorem magnetic anisotropy, stopped by an error (10 atoms, 180 k-points, spin-polarised): 24 s on 16 vCPUs (AMD EPYC).", "r²SCAN single point (10 atoms, 180 k-points, spin-polarised): 15 s on 16 vCPUs (AMD EPYC).", "pymatgen, Ewald sums of magnetic dipoles: 1 s on 4 vCPUs (Intel Xeon).", "Together these used 10 vCPU-minutes."]}}